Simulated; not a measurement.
{"formula": "Ti4CoNi3", "space_group": "Pmma", "property": "magnetic ground state among collinear orders", "method": {"name": "r²SCAN", "program": "dft", "known_error": "On metals of V to Ni other than oxides and halides in our tests, it told rightly whether a magnet has a net moment or is an antiferromagnet in 82 of 96, made strong magnets' net moments 14% too large on average, and gave moments to 13 of 22 that have no magnetic order. Its competing phases and elements may have used any of our builds. Put on one zero, their energies agreed within 0.13 meV per atom in nine of ten, but about one magnetic run in fifty ended in another state."}, "notes": ["The moments are spins alone, and a site's is that within a sphere whose radius is about 0.4 of its atom's shortest bond.", "A label such as Ti1 counts that element's sites, in the structure's order.", "The polarisation is averaged over about 0.1 eV.", "Moments that are too large can reverse the polarisation's sign, as they do in iron.", "r²SCAN puts the magnetic metals Cr, Fe and Co too low in energy beside many of their compounds, so one that has been made can seem unstable, most of all where that element is among its competing phases.", "In our tests r²SCAN made most magnetic metals' net moments too large, a few by over half. A weak moment can be several times too large, and even a large one may not be real."], "caution": "Some of these results are doubtful; see the notes after them.", "values": {"magnetic_order": "ferrimagnetic", "kind_of_order_is_decided_in_this_method": true, "net_moment_μB_per_formula_unit": 1.26, "magnetisation_T": 0.14, "site_moments_μB": {"Ti1": 0.34, "Ti2": 0.35, "Co": -1.46, "Ni1": 0.19, "Ni2": 0.5, "Ni3": 0.08}, "spin_polarisation_at_fermi_level_percent": 21, "list_of_orders": [{"order": "parallel spins on Co with Ni2 opposed", "energy_meV_per_magnetic_atom": 0}, {"order": "spins opposed in all of the Co–Ni2 pairs at 2.88 Å, all at 3.15 Å, none of the Co–Co pairs at 4.24 Å and half at 5.89 Å", "energy_meV_per_magnetic_atom": 11.9}, {"order": "spins opposed in none of the Co–Ni2 pairs at 2.88 Å, all at 3.15 Å, none of the Co–Co pairs at 4.24 Å and none at 5.89 Å", "energy_meV_per_magnetic_atom": 12.2}]}, "structure": {"cell": {"a": 8.475, "b": 5.89, "c": 4.291}, "sites": [["Ti", "4g", 0, 0.2488, 0], ["Ti", "4k", 0.25, 0.2482, 0.4733], ["Co", "2c", 0, 0, 0.5], ["Ni", "2d", 0, 0.5, 0.5], ["Ni", "2e", 0.25, 0, 0.9554], ["Ni", "2f", 0.25, 0.5, 0.948]], "relaxed_in": "r²SCAN", "starting_structure": "a calculated one from the Alexandria database"}, "ground_state": {"method": "r²SCAN", "program": "dft", "energy_above_hull_meV_per_atom": 59}, "notes_on_the_results": {"notes": ["By their coarse meshes of k-points, the list's energies can be several meV off.", "This is the lowest state found from 15 collinear starts. The list's distances and energies, per Co, are from rougher runs with fewer k-points, on the structure relaxed from parallel spins. With the two compared states relaxed and with the full k-points, the best other state whose large spins aren't parallel (spins opposed in all of the Co–Ni2 pairs at 2.88 Å, all at 3.15 Å, none of Co–Co at 4.24 Å and all at 5.89 Å) lies 9.8 meV per Co higher. The list leaves out further states, from +13.2 up."]}}